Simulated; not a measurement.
{"formula": "C12H4Cl4O2", "space_group": "P-1", "property": "electric field gradients and quadrupole couplings", "method": {"name": "r²SCAN+rVV10", "program": "dft", "known_error": "In our tests on 74 crystals, 83 quadrupole couplings of various elements lay typically 10% from the measured ones, and within 25% four times in five, though small ones can be far off."}, "notes": ["The gradients are for atoms at rest. Vzz is the tensor's principal value of largest size. A coupling is the size of eQVzz/h, for the isotope's tabulated quadrupole moment Q (Stone, IAEA, INDC(NDS)-0833, 2021). A site's number counts its element's sites in the structure's order.", "Our tests had no ²H. Where water or a CH₃, NH₃ or NH₄ group turns, a measured coupling is an average, and can be far smaller."], "caution": "Some of these results are doubtful; see the notes after them.", "values": {"sites": {"C1": {"Vzz_1e21_V_per_m2": 3.11, "asymmetry": 0.07}, "C2": {"Vzz_1e21_V_per_m2": 3.68, "asymmetry": 0.13}, "C3": {"Vzz_1e21_V_per_m2": -3.2, "asymmetry": 0.73}, "C4": {"Vzz_1e21_V_per_m2": 3.03, "asymmetry": 0.3}, "C5": {"Vzz_1e21_V_per_m2": 3.11, "asymmetry": 0.33}, "C6": {"Vzz_1e21_V_per_m2": -3.21, "asymmetry": 0.88}, "C7": {"Vzz_1e21_V_per_m2": -3.28, "asymmetry": 0.55}, "C8": {"Vzz_1e21_V_per_m2": 3.57, "asymmetry": 0.03}, "C9": {"Vzz_1e21_V_per_m2": 3.0, "asymmetry": 0.41}, "C10": {"Vzz_1e21_V_per_m2": 2.78, "asymmetry": 0.39}, "C11": {"Vzz_1e21_V_per_m2": 2.99, "asymmetry": 0.03}, "C12": {"Vzz_1e21_V_per_m2": -3.33, "asymmetry": 0.53}, "C13": {"Vzz_1e21_V_per_m2": -3.36, "asymmetry": 0.5}, "C14": {"Vzz_1e21_V_per_m2": 3.17, "asymmetry": 0.06}, "C15": {"Vzz_1e21_V_per_m2": 2.83, "asymmetry": 0.35}, "C16": {"Vzz_1e21_V_per_m2": 2.69, "asymmetry": 0.31}, "C17": {"Vzz_1e21_V_per_m2": 3.55, "asymmetry": 0.01}, "C18": {"Vzz_1e21_V_per_m2": -3.35, "asymmetry": 0.43}, "H1": {"Vzz_1e21_V_per_m2": 2.75, "asymmetry": 0.1, "isotope": "2H", "quadrupole_coupling_size_MHz": 0.19, "highest_NQR_line_MHz": 0.147}, "H2": {"Vzz_1e21_V_per_m2": 2.76, "asymmetry": 0.09, "isotope": "2H", "quadrupole_coupling_size_MHz": 0.191, "highest_NQR_line_MHz": 0.147}, "H3": {"Vzz_1e21_V_per_m2": 2.88, "asymmetry": 0.09, "isotope": "2H", "quadrupole_coupling_size_MHz": 0.199, "highest_NQR_line_MHz": 0.154}, "H4": {"Vzz_1e21_V_per_m2": 2.9, "asymmetry": 0.09, "isotope": "2H", "quadrupole_coupling_size_MHz": 0.201, "highest_NQR_line_MHz": 0.155}, "H5": {"Vzz_1e21_V_per_m2": 2.82, "asymmetry": 0.1, "isotope": "2H", "quadrupole_coupling_size_MHz": 0.195, "highest_NQR_line_MHz": 0.151}, "H6": {"Vzz_1e21_V_per_m2": 2.82, "asymmetry": 0.09, "isotope": "2H", "quadrupole_coupling_size_MHz": 0.195, "highest_NQR_line_MHz": 0.151}, "O1": {"Vzz_1e21_V_per_m2": -17.5, "asymmetry": 0.14, "isotope": "17O", "quadrupole_coupling_size_MHz": 10.8, "highest_NQR_line_MHz": 3.23}, "O2": {"Vzz_1e21_V_per_m2": -18.2, "asymmetry": 0.24, "isotope": "17O", "quadrupole_coupling_size_MHz": 11.3, "highest_NQR_line_MHz": 3.35}, "O3": {"Vzz_1e21_V_per_m2": -18.5, "asymmetry": 0.3, "isotope": "17O", "quadrupole_coupling_size_MHz": 11.4, "highest_NQR_line_MHz": 3.37}, "Cl1": {"Vzz_1e21_V_per_m2": 35.8, "asymmetry": 0.22, "Vzz_axis": "towards a neighbouring C", "isotope": "35Cl", "quadrupole_coupling_size_MHz": 70.7, "highest_NQR_line_MHz": 35.6}, "Cl2": {"Vzz_1e21_V_per_m2": 35.5, "asymmetry": 0.24, "Vzz_axis": "towards a neighbouring C", "isotope": "35Cl", "quadrupole_coupling_size_MHz": 70.2, "highest_NQR_line_MHz": 35.4}, "Cl3": {"Vzz_1e21_V_per_m2": 35.4, "asymmetry": 0.23, "Vzz_axis": "towards a neighbouring C", "isotope": "35Cl", "quadrupole_coupling_size_MHz": 69.9, "highest_NQR_line_MHz": 35.2}, "Cl4": {"Vzz_1e21_V_per_m2": 35.3, "asymmetry": 0.21, "Vzz_axis": "towards a neighbouring C", "isotope": "35Cl", "quadrupole_coupling_size_MHz": 69.7, "highest_NQR_line_MHz": 35.1}, "Cl5": {"Vzz_1e21_V_per_m2": 35.5, "asymmetry": 0.23, "Vzz_axis": "towards a neighbouring C", "isotope": "35Cl", "quadrupole_coupling_size_MHz": 70.1, "highest_NQR_line_MHz": 35.4}, "Cl6": {"Vzz_1e21_V_per_m2": 35.1, "asymmetry": 0.15, "Vzz_axis": "towards a neighbouring C", "isotope": "35Cl", "quadrupole_coupling_size_MHz": 69.4, "highest_NQR_line_MHz": 34.9}}}, "structure": {"cell": {"a": 7.172, "b": 11.001, "c": 11.421, "alpha": 81.3, "beta": 76.68, "gamma": 82.04}, "sites": [["C", "2i", 0.0041, 0.458, 0.4584], ["C", "2i", 0.0209, 0.286, 0.2873], ["C", "2i", 0.1481, 0.6893, 0.6162], ["C", "2i", 0.1565, 0.6087, 0.5362], ["C", "2i", 0.1732, 0.4367, 0.3647], ["C", "2i", 0.1798, 0.3574, 0.284], ["C", "2i", 0.1882, 0.7595, 0.0498], ["C", "2i", 0.1897, 0.7779, 0.1743], ["C", "2i", 0.2121, 0.851, 0.9556], ["C", "2i", 0.2373, 0.0503, 0.758], ["C", "2i", 0.2426, 0.9727, 0.9726], ["C", "2i", 0.2328, 0.902, 0.1853], ["C", "2i", 0.2596, 0.1417, 0.6638], ["C", "2i", 0.2588, 0.0694, 0.8755], ["C", "2i", 0.2557, 0.9934, 0.0911], ["C", "2i", 0.2967, 0.1897, 0.8918], ["C", "2i", 0.3069, 0.2651, 0.6745], ["C", "2i", 0.3212, 0.2811, 0.7978], ["H", "2i", 0.2031, 0.8304, 0.8676], ["H", "2i", 0.2013, 0.9624, 0.7429], ["H", "2i", 0.2874, 0.5959, 0.4682], ["H", "2i", 0.2978, 0.4844, 0.3573], ["H", "2i", 0.278, 0.0833, 0.1092], ["H", "2i", 0.3061, 0.2098, 0.98], ["O", "2i", 0.0288, 0.2112, 0.216], ["O", "2i", 0.1554, 0.6983, 0.2613], ["O", "2i", 0.3325, 0.347, 0.5894], ["Cl", "2i", 0.1493, 0.6147, 0.0295], ["Cl", "2i", 0.2365, 0.1182, 0.5235], ["Cl", "2i", 0.2479, 0.9264, 0.3271], ["Cl", "2i", 0.3397, 0.7693, 0.6096], ["Cl", "2i", 0.3713, 0.4234, 0.8165], ["Cl", "2i", 0.3805, 0.3323, 0.1705]], "relaxed_in": "r²SCAN+rVV10", "starting_structure": "a measured one from the Crystallography Open Database"}, "ground_state": {"method": "r²SCAN+rVV10", "program": "dft", "energy_above_hull_meV_per_atom": 295, "magnetic_order": "none"}, "notes_on_the_results": {"notes": ["By Löwdin's projections, Cl1's p orbital along the axis of Vzz holds 1.26 electrons, and the two across it 1.92 each on average; Cl2's p orbital along the axis of Vzz holds 1.26 electrons, and the two across it 1.91 each on average; Cl5's p orbital along the axis of Vzz holds 1.25 electrons, and the two across it 1.91 each on average. These counts move charge from anions to cations, so they compare only between sites with like neighbours, and to about 0.03 electron. In our tests such counts followed large changes of a gradient, but not always those of about 10%.", "Where the asymmetry is near 1, Vzz's sign and axis say little.", "The remaining notes are on the crystal's structure and ground state.", "In our tests on crystals of molecules, so narrow a gap in r²SCAN+rVV10 was typically 25 to 40% narrower than HSE06's, which may itself be too narrow."]}, "run_times": {"this_property": ["r²SCAN+rVV10 single point with electric field gradients (66 atoms, 54 k-points): 39 s on 16 vCPUs (Intel Xeon).", "r²SCAN+rVV10 single point (66 atoms, 54 k-points): 60 s on 16 vCPUs (Intel Xeon).", "Together these used 26 vCPU-minutes."]}}